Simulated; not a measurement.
{"step": "SiI2N(CH3)2* → N(CH3)2* + SiI2*", "face": "TaSi₂(10-12)", "about": "Part of a network of reactions for the thermal atomic layer deposition of TaSi2 on itself. The slab was cut from the crystal at rev-vdW-DF2's lattice (a = 4.800, c = 6.586 Å), and is 7.6 Å thick, with its lowest 52% of atoms held and Si outermost. In rev-vdW-DF2 it had the lowest surface energy of 24 endings of 6 low-index faces that aren't polar, each in its smallest cell, at chemical potentials midway between those of the film's equilibria with its two neighbouring solids. In rev-vdW-DF2's tests of this slab with Cl, CO and an adatom, a finer k-mesh than the energies' moved an energy of adsorption by up to 0.009 eV (0.6%), a wider cell (where the site was the same) by 0.01 eV (0.7%), and more held layers by 0.06 eV (3.8%), where the percentages are of those energies' mean size.", "method": "Plane-wave PAW DFT in our DFT code. rev-vdW-DF2 made the structures and vibrations, from starts that learned potentials proposed, and r²SCAN+rVV10, optB88-vdW and RPBE are single points on those structures. optB88-vdW is close kin to rev-vdW-DF2, so their agreement shows little, and RPBE has no dispersion, so it binds large fragments too weakly. A star marks what is adsorbed. Each fragment is alone in its cell on a clean face, where a film that grows is crowded and rough. Energies are electronic, with no zero-point energy unless they say so. The slab is Ta27Si60, with its lowest 45 atoms held, in a cell of 1.53 nm² by 25 Å, with a dipole correction. Its k-mesh is 2×2 shifted for structures and 3×3 shifted for energies, which are extrapolated from a Gaussian smearing of 0.2 eV. Each energy had a search for lower electronic states. rev-vdW-DF2's also tested for a magnet, and the other methods have spin only where it found one. Wavenumbers are with the slab held still, so by the reduced mass the stretch of a bond to one of its atoms is too low, by up to about half where that atom is much the lighter. Reactants and products are each at their lowest found, and apart, from runs that aren't among those timed here. Atoms count as bonded within 1.22 times the sum of their covalent radii plus 0.1 Å, and hollows of different stacking aren't told apart.", "search": "The learned potential PET-MAD began 18 scans and 40 guesses with the bonds half made, and refined the lowest, which it also tried at 24 other places. Another learned potential climbed from 32 copies of the lowest tops. DFT tried 3 of the lowest paths, and a lower one may exist. Moves between sites and conformers are taken to be faster than the step. One calculator jumped between all these structures, which is the likely cause of any warning on its trajectory's energy.", "known_errors": ["Against 15 barriers of small molecules on Ru, Rh, Ir and NiAl, derived from measurements (three are those of functionals that match molecular beams, one of them RPBE), the mean absolute error was 0.41 eV (46% of the mean size) in rev-vdW-DF2, 0.50 (55%) in r²SCAN+rVV10, 0.35 (39%) in optB88-vdW and 0.16 (18%) in RPBE. On average rev-vdW-DF2 put the 7 from the gas 0.56 eV (77%) too low, the 5 splittings on the surface 0.29 eV (31%) too low and the 3 recombinations 0.28 eV (22%) too high. In rev-vdW-DF2, 29 differences between them of over 0.2 eV (0.87 on average) were 58% off, and 86% had the right sign. So rev-vdW-DF2 missed our pass mark (0.2 eV and 25%, with differences under 50% off and 85% right in sign). RPBE met it. Trends between faces are barely tested. No measured case had a halogen, a precursor or a large ligand, or was on Mo or a silicide.", "A random 162 steps were searched again on PET-MAD alone, about three times as hard and from another seed. In rev-vdW-DF2 its top was over 0.1 eV lower (about 14% of a typical barrier) in 24, and that much higher in 11. Only 10 of the lower ones were converged saddles that lead to the products, and those were at most 0.5 eV lower.", "As a test of the program alone, VASP made r²SCAN+rVV10 single points on the same structures for 1099 steps of smaller fragments without spin. Its barriers differed from our DFT code's by a mean 0.004 eV (0.6% of their mean size), and by at most 0.03."], "outcome": "The top is a saddle that was converged on DFT's forces, with a negative curvature along its mode. DFT relaxations from its two sides gave the structures before and after it. Those could stop at 0.05 eV/Å, so either may be a shelf and no true minimum.", "top_above_the_reactants_eV": {"rev-vdW-DF2": 0.58, "r²SCAN+rVV10": 0.69, "optB88-vdW": 0.61, "RPBE": 0.68, "range": "0.11 eV, 17% of their mean size (0.11 eV without RPBE)"}, "reaction_energy_eV": {"rev-vdW-DF2": 0.01, "r²SCAN+rVV10": 0.02, "optB88-vdW": 0.08, "RPBE": 0.09, "range": "0.08 eV, of values near zero (0.07 eV without RPBE)", "signs": "too near zero to tell"}, "rates": {"about": "By transition-state theory, at kT/h over the highest in free energy of the top and the two sides, with no tunnelling, diffusion or count of equivalent paths. Where two fragments meet, a constant is per site, and is to be multiplied by both coverages. The adsorbate's atoms vibrate harmonically on a rigid slab, with imaginary modes and those under 50 cm⁻¹ raised to that, which understates the entropy of what is loosely bound.", "°C": [200, 300, 400], "forward": {"rev-vdW-DF2_zero_point_change_to_the_top_eV": -0.05, "rev-vdW-DF2_prefactor_over_the_top_at_300_°C_per_s": "1.2e+13", "log10_rate_constant_per_s": {"rev-vdW-DF2": [7.4, 8.4, 9.1], "r²SCAN+rVV10": [6.2, 7.4, 8.3], "optB88-vdW": [7.1, 8.2, 8.9], "RPBE": [6.4, 7.6, 8.4], "range": [1.2, 1.0, 0.8], "range_without_RPBE": [1.2, 1.0, 0.8]}}, "backward": {"rev-vdW-DF2_zero_point_change_to_the_top_eV": -0.03, "rev-vdW-DF2_prefactor_over_the_top_at_300_°C_per_s": "6.9e+12", "log10_rate_constant_per_s": {"rev-vdW-DF2": [7.0, 8.1, 8.8], "r²SCAN+rVV10": [6.0, 7.2, 8.1], "optB88-vdW": [7.5, 8.4, 9.1], "RPBE": [6.8, 7.9, 8.7], "range": [1.5, 1.2, 1.0], "range_without_RPBE": [1.5, 1.2, 1.0]}}}, "in_rev-vdW-DF2": {"apart": {"SiI2N(CH3)2*": "N to 1 Si; Si to 1 Si and 1 Ta", "N(CH3)2*": "N to 1 Si and 1 Ta", "SiI2*": "I to 1 Ta; Si to 1 Si and 1 Ta"}, "along_the_path": {"before": {"eV_against_the_top_on_the_structures_mesh": -0.39, "parting_N5–Si10_Å": 1.93, "bonded": "N to 1 Si; Si to 1 Si and 1 Ta; I to 1 Ta"}, "top": {"eV_against_the_top_on_the_structures_mesh": 0.0, "parting_N5–Si10_Å": 2.74, "bonded": "N to 1 Si; Si to 1 Si and 1 Ta; I to 1 Ta"}, "after": {"eV_against_the_top_on_the_structures_mesh": -0.17, "parting_N5–Si10_Å": 3.54, "bonded": "N to 1 Si; Si to 1 Si and 1 Ta; I to 1 Ta"}}, "at_the_top": {"bonds_to_the_slab_Å": {"N5–Si(s)": [1.82], "Si10–Ta(s)": [2.5], "Si10–Si(s)": [2.66], "I12–Ta(s)": [3.05]}, "own_bonds_Å": {"C1–N5": 1.46, "N5–C6": 1.47, "Si10–I11": 2.5, "Si10–I12": 2.63}, "bader_charge_e": -0.89, "bader_charges_e": {"C1": 0.31, "N5": -1.36, "C6": 0.32, "Si10": 0.59, "I11": -0.42, "I12": -0.37}, "work_function_eV": {"clean": 4.94, "with_it": 4.52}, "d_band_centre_of_the_bonded_atoms_when_clean_eV": 0.62, "largest_move_of_a_slab_atom_Å": 0.15, "wavenumbers_cm-1": "142i 29 33 40 66 77 100 100 120 163 210 252 268 281 309 343 390 508 910 1024 1066 1114 1124 1212 1381 1405 1409 1425 1429 1448 2861 2885 2949 2951 2994 3004", "structure_Å": "C1 0.00 0.00 2.14; H2 0.29 0.06 3.20; H3 -1.11 0.01 2.08; H4 0.38 0.89 1.62; N5 0.56 -1.22 1.55; C6 0.13 -2.39 2.33; H7 0.54 -3.31 1.90; H8 -0.97 -2.48 2.35; H9 0.50 -2.29 3.36; Si10 3.18 -0.48 1.29; I11 3.32 1.02 3.29; I12 4.05 -2.76 2.29; Si(s) 0.73 -1.29 -0.26; Ta(s) 3.12 -0.23 -1.19; Si(s) 5.49 -0.70 -0.01; Ta(s) 4.48 -3.15 -0.71"}}, "run_times": ["a search for a fragment's poses with the learned potential PET-MAD (99 atoms): 1,742 s on 16 vCPUs (Intel Xeon).", "a search for a step's saddles with the learned potential PET-MAD (99 atoms): 554 s on 16 vCPUs (AMD EPYC).", "rev-vdW-DF2 search for a saddle and its ends in our DFT code, with the learned potential PET-MAD choosing the steps (99 atoms): 1,142 s on 16 vCPUs (Intel Xeon).", "rev-vdW-DF2 relaxation of a slab in our DFT code (87 atoms): 36 s on 16 vCPUs (AMD EPYC).", "rev-vdW-DF2 single point on a slab in our DFT code, with a search for lower electronic states, 3 runs (87 to 99 atoms): 24 to 1,093 s each on 16 vCPUs (AMD EPYC, Intel Xeon).", "r²SCAN+rVV10 single point on a slab in our DFT code, with a search for lower electronic states, 2 runs (87 to 99 atoms): 135 to 227 s each on 16 vCPUs (AMD EPYC).", "optB88-vdW single point on a slab in our DFT code, with a search for lower electronic states, 2 runs (87 to 99 atoms): 43 to 266 s each on 16 vCPUs (AMD EPYC, Intel Xeon).", "RPBE single point on a slab in our DFT code, with a search for lower electronic states, 2 runs (87 to 99 atoms): 48 to 239 s each on 16 vCPUs (AMD EPYC, Intel Xeon).", "searches for saddles and their ends with a learned potential, and not DFT (99 atoms): 21 s on one shared H100.", "rev-vdW-DF2 force constants of an adsorbate by finite differences in our DFT code, 2 runs (99 atoms): 827 to 1,834 s each on 16 vCPUs (AMD EPYC, Intel Xeon)."]}